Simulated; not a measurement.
{"formula": "Sr2Ag3Zn5", "space_group": "Ibam", "property": "orbital make-up of the electronic states", "method": {"name": "r²SCAN, with Löwdin's projections of the states", "program": "our DFT code", "known_error": "In our tests on 61 crystals, our DFT code and VASP agreed within 0.05 eV on a centre and 1 point on a share nine times in ten, but another choice of orbitals often changes a share by 10 to 60% of itself, and typically moves a centre by 0.1 eV, or by 0.3 for an early metal's d and 0.7 for a metal's p."}, "notes": ["Our DFT code projects the states on free atoms' orbitals, made orthogonal by Löwdin's method, and our own script averages over energy, so counts and shares are approximate.", "A shell's centre is the mean energy of the middle 80% of its filled states, over all its element's atoms, and its marks are the means around their 10% and 90% points. Its count includes its share of the bonds, so a formally empty shell has one too.", "In our tests against measurement (in arXiv:1505.05245 and arXiv:2007.11150), r²SCAN put the d states of Zn and Cd 1.6 to 3.2 eV too high.", "Energies are from the Fermi level, and states are counted down to −12 eV, or −17 for Zn 3d. A shell may have gaps between its marks, so its centre is a mean and needn't be a level. Weight in a distant band can pull a mark far out, and the centre too.", "Densities of states are of both spins, and are converged to about 5%, except beside narrow peaks and in dips. Those at the Fermi level are averaged over about 0.1 eV, so beside a steep edge they take in its tail.", "The empty d shell of Sr is projected on for the shares, and not for the counts.", "The d shell of Sr is wide enough to take in part of the neighbours' states, so its weight at the Fermi level can be too high."], "caution": "Some of these results are doubtful; see the notes after them.", "structure": {"cell": {"a": 10.62, "b": 12.822, "c": 6.24}, "sites": [["Sr", "8j", 0.2329, 0.3728, 0], ["Ag", "4a", 0, 0, 0.25], ["Ag", "8j", 0.1071, 0.639, 0], ["Zn", "4b", 0.5, 0, 0.25], ["Zn", "8g", 0, 0.2172, 0.25], ["Zn", "8j", 0.1471, 0.1181, 0]], "relaxed_in": "r²SCAN", "starting_structure": "a calculated one from the Alexandria database"}, "values": {"filled_shells": {"Ag 4d": {"electrons_per_atom": 9.9, "centre_eV": -5.13, "lower_mark_eV": -6.1, "upper_mark_eV": -4.5}, "Zn 3d": {"electrons_per_atom": 10.0, "centre_eV": -7.49, "lower_mark_eV": -7.8, "upper_mark_eV": -7.0}}, "states_at_the_fermi_level_per_eV_per_atom": 0.43, "mean_states_per_eV_per_atom_in_ranges_from_the_fermi_level": {"−1.5 to 0 eV": 0.35, "−0.3 to 0 eV": 0.46, "0 to 0.3 eV": 0.48, "0 to 1.5 eV": 0.45}, "shares_at_the_fermi_level_percent": {"Sr 4d": 33, "Ag 4d": 2, "Zn 3d": 1, "the rest": 65}, "states_at_the_fermi_level_per_eV_per_atom_of_its_element": {"Sr 4d": 0.7, "Ag 4d": 0.032, "Zn 3d": 0.005}}, "ground_state": {"method": "r²SCAN", "program": "our DFT code", "energy_above_hull_meV_per_atom": 42, "magnetic_order": "none"}, "notes_on_the_results": {"notes": ["Within 1.5 eV of the Fermi level the density of states, per eV and atom and averaged over about 0.1 eV, is highest (0.52) at +0.30 eV. Within 1.5 eV of the Fermi level it is lowest (0.21) at −1.30 eV.", "The rest of the states lies in shells that aren't named, such as most elements' outer s, or in no orbital, as between the atoms. At the Fermi level it is so large that the named shells are a poor description. Most metals' empty p shells aren't projected on, so their neighbours' counts and shares take in part of that weight."]}, "run_times": {"this_property": ["Our DFT code, r²SCAN single point with density of states, 2 runs (20 atoms, 7×7×7 k-mesh, 12×12×12 k-mesh for the density of states): 3.7 to 4.2 min each on 16 vCPUs (Intel Xeon).", "Of these, the runs added for the analysis of the shells (methods run: r²SCAN) used 67 vCPU-minutes.", "Of these, the runs added for the analysis of the Fermi level (methods run: r²SCAN) used 59 vCPU-minutes.", "A calculation may also rest on runs that weren't added for it."]}}